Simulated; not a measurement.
{"formula": "AgGaP2Se6", "space_group": "P-31c", "property": "point defect", "of": {"defect": "F on Se's site"}, "method": {"name": "HSE06 supercell at one k-point, with the atoms held where r²SCAN+rVV10 left them after a search in PBEsol, and corrected for its size", "program": "VASP 6.6.1, with our DFT code for the band gap and the permittivities, and pydefect 0.10.1 for the correction"}, "notes": ["Charges from +1 to −1 were calculated, in a supercell of 60 atoms whose images lie 11.0 Å apart. There, at one mean-value k-point, away from Γ, VASP relaxed eleven defect structures with PBEsol, and then, with r²SCAN+rVV10, the best at each charge that the defect held. A relaxation stops, often at its first step in the second functional, once it is predicted to gain under 4 meV more in the first or 8 meV in the second, and that gain is counted. One that runs out of steps may have up to 50 meV left. The size correction (after Kumagai and Oba) uses a static permittivity of 6.4 to 18.6 by axis.", "Only the nearest neighbours are listed, so longer bonds may be left out.", "The remaining notes are on the crystal's structure and ground state.", "A real form can lie above another if it is made at high pressure or temperature. DFT can also misrank two forms, as r²SCAN puts rutile above anatase, and hcp Co above bcc.", "r²SCAN+rVV10 puts Cu's and Ag's filled d levels too high, so such a compound's gap is typically 0.6 to 1.1 eV too narrow, and can close."], "caution": "The crystal's structure or ground state is in some doubt; see the notes after the results.", "values": {"host_band_gap_eV": 1.36, "stable_charges": [1, -1], "transition_levels": [{"charges": "+1/-1", "above_valence_band_eV": 0.87, "below_conduction_band_eV": 0.49}]}, "structure": {"cell": {"a": 6.372, "c": 13.404}, "sites": [["Ag", "2c", "1/3", "2/3", 0.25], ["Ga", "2a", 0, 0, 0.25], ["P", "4f", "1/3", "2/3", 0.6665], ["Se", "12i", 0.0171, 0.32, 0.6222]], "relaxed_in": "r²SCAN+rVV10", "starting_structure": "a measured one from the Crystallography Open Database"}, "ground_state": {"method": "r²SCAN+rVV10", "program": "our DFT code", "energy_above_hull_meV_per_atom": 6, "magnetic_order": "none"}, "notes_on_the_results": {"notes": ["VASP then ran HSE06 on four of the defect's structures and on the perfect cell, with the atoms held. Those are the states that were stable in r²SCAN or might become so, and the hybrid hasn't tested any other charge. The valence-band top is the perfect cell's highest level, moved by r²SCAN's step from its k-point to the true top, and the gap of 1.4 eV is HSE06's by our DFT code.", "As the Fermi level rises through the gap, the defect's charge goes from +1 to −1. (+1/−1) lies 0.87 eV above the valence-band top and 0.49 eV below the conduction-band bottom. It takes more than one electron at once (negative U), and there the charge 0 lies 0.30 eV higher.", "Counting from the valence-band top, the study from r²SCAN+rVV10's energies, in the same gap, has (+1/−1) at 0.72 eV.", "At a charge of +1, it has 1 P at 1.59 Å, where Se had 1 P at 2.20 Å and 1 Ga at 2.62 Å (of which 1 Ga is now 3.55 Å away), and lies 0.8 Å off the site. At a charge of −1, it has 1 Ga at 1.85 Å, where Se had 1 P at 2.20 Å and 1 Ga at 2.62 Å (of which 1 P is now 2.70 Å away), and lies 1.0 Å off the site.", "The remaining notes are on the crystal's structure and ground state.", "The crystal lies 6 meV per atom above another structure of this formula, a measured one (COD 1509346) in space group Pbca."], "on_the_method": {"known_error": "Twenty donors' levels were 0.13 eV from measured ones on average, but the eight deeper than 0.1 eV were 0.3 off and the worst 1.2."}}, "run_times": {"this_property": ["Our DFT code, r²SCAN single point, 2 runs (20 atoms): 14 s (32 k-points) and 25 s (108 k-points) on 4 vCPUs (AMD EPYC).", "Our DFT code, r²SCAN single point with band energies, 3 runs (20 atoms, 75 k-points): from 13 s (bands at 33 k-points) to 18 s (bands at 54 k-points) on 16 vCPUs (AMD EPYC), summing to 44 s.", "Our DFT code, HSE06 single point with band energies (20 atoms, 48 k-points, bands at 2 k-points): 2.4 min on 32 vCPUs (AMD EPYC).", "Our DFT code, r²SCAN single point with band energies (20 atoms, 48 k-points, bands at 4 k-points): 22 s on 4 vCPUs (AMD EPYC).", "Our DFT code, r²SCAN DFPT Γ-point phonons, permittivity and Born charges with their ground state (20 atoms, 75 k-points, 147-point k-mesh for the density and further k-points of its own for the field's response): 2.8 min on 16 vCPUs (AMD EPYC).", "pydefect, finite-size charge corrections, 21 runs: 2 to 6 s each on 4 vCPUs, summing to 51 s.", "Its runs, timed or not, include those on the perfect crystal, and the semilocal search for the defect's structures."]}}